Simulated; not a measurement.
{"material": "FeGa₃", "family": "compounds of solder joints and wire bonds", "design": {"compound": "FeGa3", "pad": "Fe", "solder": "Ga"}, "formula": "FeGa3", "started_from": "a measured structure of the plain compound (Häussermann et al., Journal of Solid State Chemistry 165, 94, 2002; Crystallography Open Database 1534868)", "space_group_of_that_start": "P4_2/mnm", "method": "r²SCAN, at 0 K, with the cell and atoms relaxed and without spin–orbit coupling. Most runs of bands are", "check_against_measurements": {"summary": "For plain compounds the change of volume passed its check against diffraction, where differences between two missed by 1.6 percentage points (root mean square, 106 crystals), or 2.1 for those of Fe and Co (19). Differences in the heat missed calorimetry's by 11 kJ for each mole of atoms on 44 crystals, and by 9 on 8 of Fe and Co. Young's modulus was compared with measurements on 15, one of them calculated in another structure, while Fe₃Al, tried later, gave no value. The energy above rivals is unchecked.", "properties": {"change of volume": {"bar": "met", "least_change_taken_as_resolved": "2.2 percentage points"}, "heat of reaction": {"bar": "missed, with an error in a change of 11 kJ for each mole of atoms, against a bar of 8 and 27 for predicting no change", "least_change_taken_as_resolved": "11.1 kJ/mol of atoms"}, "Young's modulus": {"bar": "missed, with an error in a ratio of a factor of 1.33, against a bar of 1.22 and 1.58 for predicting no change", "least_change_taken_as_resolved": "34%"}}}, "warnings": "The compound is in the lowest of the ordered structures that were tried, which isn't always the one that is known, and it may form only when hot or under pressure. Most measured compounds of Cu, Ni, Fe and Co give out more heat than is calculated, so a positive heat needn't mean that one doesn't form. The rivals are the elements and a list of binary compounds, calculated in the same way, with no solid solutions or ternary compounds. Phonons aren't tested.", "volume_change_on_forming_from_the_solid_elements_percent": -10.42, "heat_of_formation_kJ_per_mole_of_atoms": -9.94, "energy_above_its_rivals_kJ_per_mole_of_atoms": -3.8, "rivals_lowest_mixture_by_shares_of_the_atoms": {"Ga": 0.417, "Fe3Ga4": 0.583}, "largest_move_of_an_atom_on_relaxing_angstrom": 0.01, "largest_strain_of_the_cells_shape_percent": 0.2, "passes_the_test_of_stability": true, "test_of_stability": "On relaxing, no atom moves by over 0.6 Å and the cell's shape strains by at most 12%. The crystal also lies at most 5 kJ for each mole of atoms above its rivals, or, if the compound without additives already lies above its own rivals, at most 5 kJ more than that.", "volume_cubic_angstrom_per_atom": 15.528, "density_g_per_cm3": 7.085, "structure_before_relaxing": {"cell_angstrom": [[6.263, 0.0, 0.0], [0.0, 6.263, 0.0], [0.0, 0.0, 6.555]], "symbols": ["Fe", "Fe", "Fe", "Fe", "Ga", "Ga", "Ga", "Ga", "Ga", "Ga", "Ga", "Ga", "Ga", "Ga", "Ga", "Ga"], "fractional_positions": [[0.1563, 0.1563, 0.0], [0.8437, 0.8437, 0.0], [0.3437, 0.6563, 0.5], [0.6563, 0.3437, 0.5], [0.0, 0.5, 0.0], [0.0, 0.5, 0.5], [0.5, 0.0, 0.5], [0.5, 0.0, 0.0], [0.3444, 0.3444, 0.262], [0.6556, 0.6556, 0.738], [0.1556, 0.8444, 0.762], [0.8444, 0.1556, 0.238], [0.6556, 0.6556, 0.262], [0.3444, 0.3444, 0.738], [0.8444, 0.1556, 0.762], [0.1556, 0.8444, 0.238]]}, "structure_after_relaxing": {"cell_angstrom": [[6.1856, 0.0, 0.0], [0.0, 6.1856, 0.0], [0.0, 0.0, 6.4936]], "symbols": ["Fe", "Fe", "Fe", "Fe", "Ga", "Ga", "Ga", "Ga", "Ga", "Ga", "Ga", "Ga", "Ga", "Ga", "Ga", "Ga"], "fractional_positions": [[0.15711, 0.15711, 0.0], [0.84289, 0.84289, 0.0], [0.34289, 0.65711, 0.5], [0.65711, 0.34289, 0.5], [0.0, 0.5, 0.0], [0.0, 0.5, 0.5], [0.5, 0.0, 0.5], [0.5, 0.0, 0.0], [0.34484, 0.34484, 0.26372], [0.65516, 0.65516, 0.73628], [0.15516, 0.84484, 0.76372], [0.84484, 0.15516, 0.23628], [0.65516, 0.65516, 0.26372], [0.34484, 0.34484, 0.73628], [0.84484, 0.15516, 0.76372], [0.15516, 0.84484, 0.23628]]}, "hill_moduli_GPa": {"young": 187.1, "bulk": 118.3, "shear": 75.7}, "elastic_constants_in_the_relaxed_structures_axes_GPa": [[219.3, 71.6, 82.3, 0.0, -0.0, 0.0], [71.6, 219.3, 82.3, 0.0, 0.0, 0.0], [82.3, 82.3, 161.6, -0.0, -0.0, 0.0], [0.0, 0.0, -0.0, 89.9, 0.0, 0.0], [-0.0, 0.0, -0.0, 0.0, 89.9, 0.0], [0.0, 0.0, 0.0, 0.0, 0.0, 89.7]], "elasticity": "Voigt order xx, yy, zz, yz, xz, xy, with engineering shears, from stresses under strains of about 1% with the atoms relaxed. The moduli are Hill's means for random grains.", "unchecked_band_gap_on_the_k_mesh_eV_negative_for_an_overlap": {"r²SCAN": 0.64, "HSE06 (r²SCAN's plus their difference on a coarser mesh)": 0.99}, "run_times": ["r²SCAN relaxation of the cell, 2 runs (16 atoms): 31 to 85 s each on 16 vCPUs (Intel Xeon).", "r²SCAN relaxation in a strained cell, 6 runs (16 atoms): 90 to 177 s each on 16 vCPUs (AMD EPYC, Intel Xeon).", "r²SCAN bands in the DFT code, 2 runs (16 atoms): 9 to 10 s each on 16 vCPUs (AMD EPYC, Intel Xeon).", "HSE06 bands in the DFT code (16 atoms): 32 s on 16 vCPUs (AMD EPYC)."]}